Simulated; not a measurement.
{"material": "amorphous SiO₂/largely crystalline HfO₂ with an oxide layer of 75% Zr and 25% Sr", "family": "dipole layers between amorphous silica and largely crystalline hafnia", "design": {"dopant": "Sr", "codopant": "Zr", "share": 75}, "added_cations_1e14_per_cm2": {"Sr": 1.81, "Zr": 5.44}, "method": "Learned potentials made this structure. NEP89 quenched the two films, and PET-MAD relaxed them, and then, with every mass set to 25 u, melted the middle of the stack at 5000 K, held it at 3200 K for 4.5 ps, cooled it to 1400 K in 9 ps and then to 100 K, and relaxed it. r²SCAN at 500 eV (PAW, Γ point, dipole correction) then relaxed it for up to 12 steps, towards 0.12 eV/Å. Atoms tagged 0 stayed where the potentials put them, and those tagged 2 moved as one body. The undoped stacks' and crystalline oxides' values were calculated beforehand in the DFT code, with the same PAW files. A threshold shift is the vacuum step of a blank, which is the same stack with a layer of HfO₂, less this stack's.", "check_against_measurements": "This method missed its check: for six elements, differences between mean shifts were 0.32 V off, where 0.25 was allowed and predicting no change gives 0.44. That supports a large change's direction, and not its size. The other quantities are unchecked. Measured with Sr alone, in other stacks: the most negative of five caps of unknown dose (Kirsch et al., Applied Physics Letters, 2008), whose shifts were 0.25 to 0.6 V in size (Sivasubramani et al., VLSI Symposium 2007). No measured shift was compared for Zr.", "limits": "There is no silicon channel, gate metal or fixed charge, and the layer was put at the interface by hand. The potentials have no explicit long-range electrostatics. PET-MAD's energies favour large dipoles more than r²SCAN's do, so it probably exaggerates differences between layers. The slab's free faces can set its gap. The melt's height is fixed by an assumed volume for each oxide, which the added thickness mostly repeats.", "note": "This is one small glass. Its step scatters from glass to glass by 0.6 to 1.2 V, depending on the layer, so only the mean of many is a prediction. A state's shares are as the DFT code divides it among the atoms, and another division would give other shares.", "zero_of_the_shifts": "The blank only adds HfO₂ to HfO₂, which should shift nothing, yet its vacuum step lies 0.26 ± 0.05 V from that of the stack with no layer, for an unknown cause. So the zero of these shifts is unsure by about that much, and those from the blank were mostly more negative than the measured ones.", "threshold_shift_of_all_cells_V": {"mean": -0.429, "standard_error": 0.064, "cells": 127, "mean_from_the_stack_with_no_layer": -0.161}, "r2SCAN": {"vacuum_step_hafnia_less_silica_eV": -0.702, "slab_gap_eV": 4.488, "highest_filled_state_shares": {"O": 0.95, "Si": 0.0, "Hf": 0.03, "Sr": 0.01, "Zr": 0.01}, "lowest_empty_state_shares": {"O": 0.44, "Si": 0.02, "Hf": 0.42, "Sr": 0.02, "Zr": 0.1}, "threshold_shift_V": -0.325, "largest_force_left_eV_per_angstrom": 0.408, "dopants": {"Sr": {"effective_coordination_number": 5.55, "oxygen_bond_angstrom": 2.606, "share_of_its_oxygens_on_Si": 0.73, "share_of_its_oxygens_on_Hf": 0.07}, "Zr": {"effective_coordination_number": 5.08, "oxygen_bond_angstrom": 2.067, "share_of_its_oxygens_on_Si": 0.22, "share_of_its_oxygens_on_Hf": 0.52}}, "Si_O_Si_bridges": 46, "oxygens_on_one_Si": 5, "O_O_bonds": 0}, "structure_from_the_learned_potentials": {"cell_angstrom": [10.5, 10.5, 29.0], "elements": "O Si O Si O O O O O O Si O Si O O O O Si O Si O O O Si O O Si O O O O Si Si Si O O Si O Si O O O O O O O Si Si Si O Si O Si Si O Si O O O O Si O Si Si O O O O O O Si O O Hf O O O O O O O Hf O O Hf O O Hf Hf Hf Hf O O O O O Hf O O O O O Hf O Hf Hf Hf O Hf O Hf Hf O O O Hf O Hf Hf O O O O Hf O O O O O O Hf O O Hf O O Hf O O Hf Hf O O O Sr O Zr O O O Zr O O O O O Zr O O O O O Zr Sr Zr Zr", "tags": "1000110001011011010110111001100111110001110011100010011110000100000001001121121222111222111222112121122121211221121121122122122221122211211222111111111111111111111111", "positions_angstrom": [[1.138, 3.612, 9.907], [8.499, 0.38, 6.32], [6.005, 5.307, 7.913], [9.253, 5.872, 6.855], [7.79, 1.873, 11.86], [6.677, 3.396, 9.988], [2.183, 1.842, 8.101], [8.112, 10.235, 7.763], [0.698, 2.908, 6.181], [6.853, 0.893, 9.655], [9.8, 2.844, 7.028], [7.504, 6.826, 10.604], [1.001, 2.134, 9.196], [5.594, 0.103, 7.294], [4.683, 6.946, 10.682], [8.053, 1.249, 14.309], [1.512, 9.627, 7.77], [8.687, 0.918, 12.871], [10.091, 1.973, 8.364], [8.847, 7.075, 9.739], [4.353, 4.408, 9.524], [7.318, 10.379, 5.308], [5.312, 10.221, 16.29], [4.265, 5.329, 10.841], [8.241, 7.939, 20.105], [7.854, 5.862, 6.023], [1.434, 7.113, 6.006], [1.855, 2.63, 12.187], [2.743, 0.388, 12.356], [1.994, 0.681, 5.741], [9.397, 4.352, 7.394], [9.809, 8.96, 11.733], [1.215, 1.019, 11.965], [1.575, 4.009, 11.436], [3.094, 8.539, 9.655], [5.922, 9.022, 9.212], [5.011, 2.874, 6.105], [5.503, 6.865, 5.805], [4.252, 7.87, 5.813], [9.427, 8.564, 10.202], [4.622, 9.418, 11.476], [1.021, 1.031, 10.34], [9.069, 6.907, 8.119], [4.816, 9.271, 5.097], [9.937, 5.998, 10.351], [5.279, 4.883, 11.976], [6.583, 1.974, 10.798], [2.5, 8.381, 8.161], [2.096, 2.129, 6.497], [8.59, 2.023, 6.298], [4.709, 8.503, 10.138], [5.71, 4.23, 5.524], [5.738, 3.947, 8.789], [9.905, 5.93, 11.959], [6.576, 5.046, 14.309], [4.362, 0.401, 12.217], [0.52, 4.844, 12.381], [1.685, 7.072, 7.626], [0.053, 6.23, 5.887], [9.991, 10.393, 6.014], [1.025, 9.971, 6.24], [4.778, 7.983, 19.973], [6.66, 10.376, 8.476], [6.28, 5.552, 6.312], [3.852, 8.416, 7.28], [5.303, 1.534, 5.223], [3.381, 3.003, 6.071], [5.571, 2.79, 7.65], [1.128, 8.597, 5.411], [0.687, 9.759, 11.973], [5.718, 0.02, 5.671], [2.946, 6.941, 5.32], [4.503, 2.689, 20.049], [8.274, 9.479, 18.56], [6.445, 9.238, 22.083], [1.241, 7.912, 19.779], [9.763, 8.06, 18.136], [6.442, 3.992, 22.084], [3.23, 7.999, 14.516], [8.195, 3.666, 23.895], [8.195, 8.917, 23.896], [4.693, 5.106, 22.378], [10.048, 2.979, 18.257], [6.913, 5.698, 18.006], [9.981, 1.5, 19.779], [9.944, 9.24, 22.08], [1.201, 1.223, 23.843], [8.193, 10.355, 22.37], [1.161, 4.112, 18.7], [2.885, 1.483, 19.751], [8.172, 3.956, 18.35], [9.947, 1.265, 21.889], [4.695, 1.223, 23.842], [2.941, 3.993, 22.085], [8.182, 2.636, 19.898], [1.206, 2.662, 20.122], [4.695, 10.354, 22.371], [4.737, 0.154, 20.12], [1.192, 3.664, 23.903], [10.122, 0.121, 18.303], [8.227, 9.955, 16.534], [6.444, 6.516, 21.893], [2.943, 7.77, 23.474], [8.249, 5.364, 20.182], [2.943, 2.517, 23.47], [4.448, 4.198, 18.426], [9.944, 2.519, 23.471], [1.325, 5.762, 15.869], [1.256, 9.367, 18.345], [1.189, 8.917, 23.897], [1.194, 5.104, 22.377], [9.891, 6.756, 19.821], [1.266, 8.26, 16.568], [2.946, 1.27, 21.883], [8.291, 0.135, 20.246], [3.057, 6.919, 19.81], [4.69, 3.664, 23.898], [6.55, 6.857, 19.726], [4.835, 9.514, 18.375], [9.947, 3.989, 22.084], [8.187, 1.227, 23.84], [1.095, 5.374, 20.286], [1.2, 6.476, 23.847], [1.193, 10.356, 22.369], [10.041, 5.493, 18.137], [2.948, 6.52, 21.89], [2.942, 9.244, 22.088], [9.943, 6.515, 21.893], [8.196, 6.475, 23.848], [2.696, 5.633, 18.272], [6.309, 1.742, 19.853], [6.442, 1.266, 21.884], [4.695, 8.913, 23.896], [6.445, 7.767, 23.475], [6.56, 8.389, 18.296], [2.812, 3.011, 18.172], [9.944, 7.772, 23.472], [4.711, 5.438, 20.058], [2.909, 0.121, 18.216], [6.442, 2.518, 23.468], [8.196, 5.105, 22.375], [4.694, 6.473, 23.852], [7.898, 2.85, 16.593], [5.09, 7.565, 16.218], [8.736, 3.799, 14.519], [8.549, 6.187, 15.74], [2.98, 6.882, 16.364], [5.1, 1.616, 11.401], [2.72, 5.223, 11.346], [1.239, 0.114, 20.248], [6.7, 6.155, 12.566], [10.251, 1.424, 12.779], [10.221, 7.49, 12.472], [6.261, 7.732, 13.703], [5.022, 0.212, 13.65], [8.622, 9.836, 12.424], [4.994, 8.947, 14.699], [8.586, 5.406, 12.676], [4.597, 5.106, 16.585], [3.262, 8.133, 18.039], [6.221, 3.259, 18.428], [6.599, 0.529, 18.281], [7.115, 0.924, 16.19], [2.318, 8.012, 12.319], [6.386, 6.056, 16.008], [10.247, 6.797, 16.529]]}, "structure_after_r2SCAN": {"cell_angstrom": [10.5, 10.5, 29.0], "elements": "O Si O Si O O O O O O Si O Si O O O O Si O Si O O O Si O O Si O O O O Si Si Si O O Si O Si O O O O O O O Si Si Si O Si O Si Si O Si O O O O Si O Si Si O O O O O O Si O O Hf O O O O O O O Hf O O Hf O O Hf Hf Hf Hf O O O O O Hf O O O O O Hf O Hf Hf Hf O Hf O Hf Hf O O O Hf O Hf Hf O O O O Hf O O O O O O Hf O O Hf O O Hf O O Hf Hf O O O Sr O Zr O O O Zr O O O O O Zr O O O O O Zr Sr Zr Zr", "tags": "1000110001011011010110111001100111110001110011100010011110000100000001001121121222111222111222112121122121211221121121122122122221122211211222111111111111111111111111", "positions_angstrom": [[1.228, 3.591, 9.925], [8.499, 0.38, 6.32], [6.005, 5.307, 7.913], [9.253, 5.872, 6.855], [7.917, 1.856, 11.825], [6.73, 3.391, 9.958], [2.183, 1.842, 8.101], [8.112, 10.235, 7.763], [0.698, 2.908, 6.181], [6.844, 0.886, 9.658], [9.8, 2.844, 7.028], [7.703, 6.857, 10.614], [1.014, 2.123, 9.207], [5.594, 0.103, 7.294], [4.738, 6.967, 10.64], [8.255, 1.061, 14.259], [1.512, 9.627, 7.77], [8.836, 0.862, 12.781], [10.091, 1.973, 8.364], [9.026, 7.077, 9.731], [4.421, 4.412, 9.605], [7.318, 10.379, 5.308], [6.317, 10.03, 16.249], [4.414, 5.361, 10.918], [9.305, 7.518, 20.054], [7.854, 5.862, 6.023], [1.434, 7.113, 6.006], [2.004, 2.591, 12.176], [2.863, 0.383, 12.38], [1.994, 0.681, 5.741], [9.397, 4.352, 7.394], [10.014, 8.922, 11.682], [1.344, 0.991, 11.956], [1.745, 3.976, 11.438], [3.12, 8.55, 9.645], [5.96, 9.002, 9.172], [5.011, 2.874, 6.105], [5.503, 6.865, 5.805], [4.252, 7.87, 5.813], [9.693, 8.542, 10.135], [4.699, 9.462, 11.423], [1.072, 1.006, 10.336], [9.069, 6.907, 8.119], [4.816, 9.271, 5.097], [10.154, 5.995, 10.268], [5.473, 4.997, 12.047], [6.666, 1.985, 10.802], [2.5, 8.381, 8.161], [2.096, 2.129, 6.497], [8.59, 2.023, 6.298], [4.743, 8.515, 10.11], [5.71, 4.23, 5.524], [5.738, 3.947, 8.789], [10.101, 5.888, 11.872], [7.185, 5.379, 14.434], [4.48, 0.4, 12.253], [0.697, 4.817, 12.385], [1.685, 7.072, 7.626], [0.053, 6.23, 5.887], [9.991, 10.393, 6.014], [1.025, 9.971, 6.24], [5.937, 7.536, 19.857], [6.66, 10.376, 8.476], [6.28, 5.552, 6.312], [3.852, 8.416, 7.28], [5.303, 1.534, 5.223], [3.381, 3.003, 6.071], [5.571, 2.79, 7.65], [1.128, 8.597, 5.411], [0.864, 9.729, 12.022], [5.718, 0.02, 5.671], [2.946, 6.941, 5.32], [5.702, 2.265, 20.061], [9.37, 9.032, 18.48], [7.591, 8.804, 22.055], [2.325, 7.464, 19.781], [10.812, 7.573, 18.11], [7.588, 3.557, 22.056], [3.986, 7.754, 14.474], [9.341, 3.231, 23.867], [9.341, 8.482, 23.868], [5.839, 4.672, 22.35], [11.2, 2.51, 18.254], [7.967, 5.114, 18.095], [11.117, 1.046, 19.749], [11.09, 8.805, 22.051], [2.347, 0.789, 23.814], [9.339, 9.92, 22.341], [2.312, 3.66, 18.683], [4.056, 1.065, 19.73], [9.308, 3.462, 18.254], [11.093, 0.831, 21.86], [5.841, 0.789, 23.814], [4.087, 3.558, 22.057], [9.264, 2.176, 19.797], [2.366, 2.216, 20.096], [5.841, 9.919, 22.342], [5.837, -0.308, 20.098], [2.338, 3.229, 23.874], [11.218, -0.365, 18.294], [9.292, 9.721, 16.489], [7.59, 6.081, 21.865], [4.089, 7.335, 23.446], [9.404, 4.925, 20.18], [4.089, 2.082, 23.442], [5.658, 3.754, 18.391], [11.09, 2.085, 23.442], [2.368, 5.409, 15.744], [2.387, 8.933, 18.377], [2.336, 8.482, 23.868], [2.34, 4.67, 22.349], [10.986, 6.299, 19.798], [2.276, 7.853, 16.586], [4.092, 0.835, 21.854], [9.424, -0.312, 20.2], [4.146, 6.443, 19.758], [5.836, 3.229, 23.87], [7.675, 6.385, 19.715], [5.93, 9.044, 18.31], [11.093, 3.554, 22.055], [9.333, 0.792, 23.812], [2.226, 4.934, 20.256], [2.346, 6.042, 23.818], [2.339, 9.921, 22.341], [11.148, 5.018, 18.098], [4.094, 6.085, 21.862], [4.088, 8.81, 22.06], [11.09, 6.081, 21.864], [9.342, 6.041, 23.82], [3.75, 5.193, 18.23], [7.429, 1.233, 19.825], [7.588, 0.832, 21.856], [5.841, 8.479, 23.868], [7.591, 7.333, 23.446], [7.691, 7.736, 17.998], [4.012, 2.59, 18.172], [11.09, 7.337, 23.444], [5.829, 4.987, 20.033], [4.053, -0.319, 18.196], [7.588, 2.084, 23.44], [9.342, 4.671, 22.347], [5.84, 6.038, 23.824], [9.143, 2.545, 16.464], [5.928, 7.458, 16.09], [9.239, 3.699, 14.327], [9.526, 5.855, 15.747], [3.964, 6.574, 16.281], [5.214, 1.649, 11.485], [2.882, 5.182, 11.424], [2.383, -0.315, 20.205], [7.005, 6.205, 12.587], [10.384, 1.428, 12.749], [10.369, 7.443, 12.43], [6.791, 8.023, 13.328], [5.097, 0.147, 13.688], [8.795, 9.82, 12.266], [5.646, 8.928, 14.631], [8.786, 5.234, 12.47], [5.74, 4.942, 16.714], [4.278, 7.707, 18.061], [7.298, 2.551, 18.152], [7.663, -0.116, 18.342], [8.096, 0.672, 16.308], [2.595, 8.096, 12.546], [7.386, 6.093, 16.285], [11.288, 6.334, 16.508]]}, "run_times": ["melt and quench of 2 cells with the learned potential PET-MAD, 64 runs (166 atoms): 2,000 to 5,212 s each on 4 vCPUs (AMD EPYC, Intel Xeon).", "r²SCAN relaxation, 128 runs (166 atoms): 101 to 847 s each on 16 vCPUs (AMD EPYC, Intel Xeon).", "HSE06 single point, 4 runs (166 atoms): 490 to 643 s each on 16 vCPUs (AMD EPYC)."]}